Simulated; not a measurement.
{"formula": "K3Na2AgF9", "space_group": "C2/m", "property": "magnetic ground state among collinear orders", "method": {"name": "r²SCAN", "program": "dft", "known_error": "On oxides and halides that come out as metals without a U in our tests, it told rightly whether a magnet has a net moment or is an antiferromagnet in 25 of 44, and gave moments to 32 of 38 that have no magnetic order. Its competing phases and elements may have used any of our builds. Put on one zero, their energies agreed within 0.13 meV per atom in nine of ten, but about one magnetic run in fifty ended in another state."}, "notes": ["The moments are spins alone, and a site's is that within a sphere whose radius is about 0.4 of its atom's shortest bond.", "A label such as F2 counts that element's sites, in the structure's order.", "The polarisation is averaged over about 0.1 eV.", "Without a U, r²SCAN can turn an insulating oxide or halide with moments into a metal.", "r²SCAN can give a metal moments that are too large, or that the real one lacks, and can choose the wrong order."], "caution": "Some of these results are doubtful; see the notes after them.", "values": {"magnetic_order": "ferromagnetic", "kind_of_order_is_decided_in_this_method": true, "net_moment_μB_per_formula_unit": 1.0, "magnetisation_T": 0.051, "site_moments_μB": {"Ag": 0.53, "F2": -0.08, "F1": -0.07, "F4": 0.15}, "spin_polarisation_at_fermi_level_percent": 100, "whole_band_gap_of_the_insulating_spin_eV": 0.76, "list_of_orders_from_another_structure_or_filling": [{"order": "parallel spins", "energy_meV_per_magnetic_atom": 0}, {"order": "spins opposed in all of the Ag–Ag pairs at 5.97 Å, half at 5.99 Å and all at 7.43 Å", "energy_meV_per_magnetic_atom": 6.3}, {"order": "spins opposed in all of the Ag–Ag pairs at 5.97 Å, half at 5.99 Å and none at 7.43 Å", "energy_meV_per_magnetic_atom": 8.3}, {"order": "spins opposed in none of the Ag–Ag pairs at 5.97 Å, all at 5.99 Å and none at 7.43 Å", "energy_meV_per_magnetic_atom": 11.7}]}, "structure": {"cell": {"a": 10.394, "b": 5.97, "c": 7.426, "beta": 92}, "sites": [["K", "2a", 0, 0, 0], ["K", "4i", 0.3386, 0, 0.2757], ["Na", "4i", 0.3312, 0, 0.8253], ["Ag", "2c", 0, 0, 0.5], ["F", "2b", 0, 0.5, 0], ["F", "4e", 0.25, 0.25, 0], ["F", "4i", 0.1271, 0, 0.6958], ["F", "8j", 0.1016, 0.2398, 0.3726]], "relaxed_in": "r²SCAN", "starting_structure": "a calculated one from the Alexandria database"}, "ground_state": {"method": "r²SCAN", "program": "dft", "energy_above_hull_meV_per_atom": 37}, "notes_on_the_results": {"notes": ["By their coarse meshes of k-points, the list's energies can be several meV off.", "The runs in the list of orders had another structure, spin state or filling of the orbitals than the ground state, so their energies don't measure the coupling of its spins.", "The crystal's relaxation moved far from the starting structure.", "The crystal's relaxation began in space group P-3m1 with 15 atoms in the primitive cell, and didn't keep that symmetry.", "This is the lowest state found from 13 collinear starts. The list's distances and energies, per Ag, are from rougher runs with fewer k-points, on one structure close to the final one. With the two compared states relaxed and with the full k-points, the best other state lies 6.1 meV per Ag higher. The list leaves out further states, from +11.7 up.", "The starting structure's symmetry leaves electrons in a partly filled degenerate level, so strains that split it were tried too, and led to this state.", "Parallel spins gain 114 meV per Ag on leaving the crystal's symmetry, under which the electrons share a degenerate level's orbitals equally. That comes from filling some of those orbitals rather than others, together with the distortion, and mostly from the filling if the atoms hardly move.", "The ground state's Fermi level lies about 0.1 eV below a gap of about 0.4 eV, with 1 hole between them for every 15 atoms. It is a half-metal, with its gap in the minority spin."]}}